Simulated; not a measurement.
{"formula": "ThPt2Ge2", "space_group": "P4/nmm", "property": "surface energy and work function", "of": {"face": "(1 0 0)", "termination": "ThPt2Ge2, with ThPt2Ge2 at 2.19 Å beneath it as cut"}, "method": {"name": "r²SCAN on a slab", "program": "dft", "known_error": "In our r²SCAN tests, work functions were 0.2 eV too low on average and up to 0.7 (37 faces of 16 crystals), and five elements' mean surface energies within 21% of measurement; compounds' are untested."}, "notes": ["The surface stress is rough: in our test on one face of a metal, it went from 0.8 to 1.9 N/m with the mesh and the thickness.", "The cut breaks 13.8 Th–Ge (3.30 to 3.34 Å), 13.8 Th–Pt (3.28 to 3.37 Å), 9.2 Pt–Ge (2.50 to 2.55 Å) and 4.6 Pt–Pt (3.10 Å) bonds per nm², for the two new faces together.", "The slab is bare and stoichiometric. A learned potential (PET-OMat) chose its cut and starting positions, from which r²SCAN relaxed it, with its middle held. A reconstruction may have been missed, and no other thickness was tried.", "The values leave out spin–orbit coupling."], "values": {"surface_energy_J_per_m2": 1.28, "work_function_eV": 4.21, "tensile_surface_stress_averaged_over_directions_N_per_m": 3.1, "outer_atoms_move_out_from_slab_middle_A": {"Th": -0.26, "Pt": {"least": -0.22, "greatest": -0.06}, "Ge": 0.22}}, "structure": {"origin_choice": 2, "cell": {"a": 4.38, "c": 9.932}, "sites": [["Th", "2c", 0.25, 0.25, 0.2457], ["Pt", "2a", 0.75, 0.25, 0], ["Pt", "2c", 0.25, 0.25, 0.6213], ["Ge", "2b", 0.75, 0.25, 0.5], ["Ge", "2c", 0.25, 0.25, 0.8684]], "relaxed_in": "r²SCAN", "starting_structure": "a calculated one from the Materials Project", "slab": {"atoms": 30, "thickness_A": 13.1, "surface_cell": {"a": 4.38, "b": 9.93, "gamma": 90.0}}}, "ground_state": {"method": "r²SCAN", "program": "dft", "energy_above_hull_meV_per_atom": 0, "magnetic_order": "none"}, "run_times": {"this_property": ["The learned potential PET-OMat, first guess at the structure, which DFT may not use (10 atoms): 11 s on 4 vCPUs (AMD EPYC).", "The learned potential PET-OMat, screening and relaxations of candidate slabs, 3 runs (at most 112 atoms): from 35 s (1 face) to 5.5 min (13 faces) on 16 vCPUs, summing to 7.0 min.", "r²SCAN relaxation in a fixed cell, 4 runs (cell with vacuum): from 25 s (20 atoms, 81 k-points, 5 steps) to 2.2 min (40 atoms, 24 k-points, 7 steps) on 16 vCPUs, summing to 3.9 min.", "r²SCAN single point, 6 runs: from 14 s (10 atoms, 1,183 k-points) to 48 s (40 atoms, 45 k-points, cell with vacuum) on 16 vCPUs, summing to 3.3 min.", "r²SCAN single point (10 atoms, 1,170 k-points): 50 s on 4 vCPUs (Intel Xeon 6975P-C).", "Together these used 3.8 vCPU-hours.", "These runs were for 4 cuts of its faces together."]}}